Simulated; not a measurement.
{"property": "adsorption energy", "adsorbate": "BCl3", "adsorbate_name": "boron trichloride", "adsorbate_formula": "BCl3", "surface": "bare monoclinic HfO₂(-111)", "series": ["Adsorption of chlorinating gases on bare monoclinic HfO₂(-111), changing the gas", "Adsorption of compounds of B on bare monoclinic HfO₂(-111), changing the ligands", "Adsorption of the compounds MCl3 on bare monoclinic HfO₂(-111), changing the central atom M", "Adsorption of BCl3 on bare oxides, changing the oxide", "Adsorption of BCl3 on bare HfO₂, changing its form and face", "Adsorption of BCl3 on monoclinic HfO₂(-111), changing how the surface is ended"], "definition": "The energy of the slab with one adsorbate, less those of the relaxed clean slab and the free adsorbate, so that a negative one means binding. It has no zero-point, thermal or spin–orbit term.", "method": "Plane-wave PAW DFT, with a dipole correction and Gaussian smearing of 0.01 eV, extrapolated to none. r²SCAN+rVV10 relaxed the slabs at a cutoff of 570 eV with the Γ point. rev-vdW-DF2, RPBE-D3, HSE06-D3 and ωB97M-V are self-consistent single points on those structures, at 510 eV (570 for ωB97M-V). D3 is the dftd3 library's, with zero damping for RPBE and Becke–Johnson damping for HSE06. The free adsorbate is in a box, at Γ. The DFT code's cutoffs are the middle of a smooth edge, and its single points have its search for lower electronic states. The slab's runs have no spin, and that with the adsorbate was tested for a magnetic state.", "slab": "The slab was cut from the bulk crystal, with 3 trilayers, of which the lowest is held. Its back is bare and relaxed. Its cell has 72 O and 36 Hf, and one adsorbate on one side, which is 0.76 per nm².", "search": "The learned potential PET-MAD with D3 and another learned potential proposed poses from 208 starts and 48 further moves. DFT took a few steps in 9 trials, and went on to relax 4. The search was for the whole molecule, and didn't look for its reactions, whose products may lie much lower. Starts were put in contact, so a barrier may lie between the gas and a structure here.", "known_errors": "Against 25 measured energies of small molecules on bare MgO, TiO₂ and ZnO, r²SCAN+rVV10 passed our check. It missed them by 0.12 eV on average (20% of their mean), always binding too strongly, and changes between like cases by 0.08 eV (23%). The other methods' errors in the energies were 9% in rev-vdW-DF2, 17% in RPBE-D3, 24% in HSE06-D3 and 19% in ωB97M-V. None of those adsorbates had B or Cl, so this case counts as unchecked. In 76 adsorptions of molecules on silicon and, less often, its oxide and nitride, mostly weak ones, the mean differences from our values corrected to CCSD(T) were 8% (0.05 eV) for r²SCAN+rVV10, 10% for rev-vdW-DF2, 12% for ωB97M-V, 15% for RPBE-D3 and 17% for HSE06-D3. In 70 random cases, two searches that were at least as thorough as this one differed by over 0.05 eV in five (by up to 1.2 eV, or about 50%), and in a sixth only one of them found a minimum with the molecule whole. So a lower structure is missed in a few per cent or more. In 25 cases, 1.3 to 2 times the area moved the energy by 0.02 eV on average (1%), and 0.19 at most. In 27 cases on nine crystalline faces, a slab half as thick again moved it by 0.01 eV on average (1%) and 0.08 at most, but on rutile TiO₂(110) the thickness moved it by up to 0.3 eV (12%).", "adsorption_energy_eV": {"r²SCAN+rVV10": -2.95, "rev-vdW-DF2": -2.57, "RPBE-D3": -2.29, "HSE06-D3": -3.12, "ωB97M-V": -3.07}, "agreement": "The 5 functionals agree on the sign. They span 0.83 eV, or 28% of r²SCAN+rVV10's value.", "log10_of_the_desorption_rate_per_s": {"about": "Only an estimate, which takes the binding energy for the barrier. Its prefactor of 1e16 per second is assumed, and could be off by two or three powers of ten. Each 0.1 eV of error in the energy is about another, and r²SCAN+rVV10 mostly binds too strongly, so the true rate is probably higher, and may lie outside the range. A reaction may come first.", "150 °C": {"r²SCAN+rVV10": -19, "range_over_the_functionals": [-21, -11]}, "300 °C": {"r²SCAN+rVV10": -10, "range_over_the_functionals": [-11, -4]}}, "in_r²SCAN+rVV10": {"geometry": {"about": "A bond here is a distance within 0.4 Å of the sum of two covalent radii, or 0.3 Å with H.", "binding": "Its B is bonded to 1 O of the surface; 2 of its Cl are each bonded to 1 Hf of the surface.", "bonds_to_the_surface": {"adsorbate B (which had bonds to 3 Cl) to surface O (which had bonds to 2 Hf)": {"ang": [1.37], "bond_index_ICOBI": [1.02]}, "adsorbate Cl (which had bonds to 1 B) to surface Hf (which had bonds to 6 O)": {"ang": [2.68, 2.71], "bond_index_ICOBI": [0.4, 0.4]}}, "height_of_its_lowest_Cl_over_the_outermost_O_ang": 1.24, "its_most_changed_bonds_free_and_adsorbed_ang": {"B–Cl": [[1.739, 2.022], [1.739, 1.949], [1.739, 1.796]]}, "angles_free_and_adsorbed_deg": {"at its bonded B": [[120.0, 120.0, 120.0], [104.3, 106.5, 112.0]]}, "largest_move_in_the_slab_but_for_H_ang": {"O": 0.28}, "shortest_distance_to_its_periodic_images_ang": 9.03}, "parts_of_the_energy_eV": {"straining_the_slab": 1.24, "straining_the_adsorbate": 2.38, "joining_the_two_in_those_shapes": -6.57}, "rVV10's_term_within_the_whole_eV": -0.43, "bader_charges_e": {"net_on_the_adsorbate's_atoms": 0.07, "at_its_closest_bonds_before_and_after": {"adsorbate B (which had bonds to 3 Cl)": [2.12, 2.16], "surface O (which had bonds to 2 Hf)": [-1.25, -1.53], "adsorbate Cl (which had bonds to 1 B)": [-0.71, -0.68], "surface Hf (which had bonds to 6 O)": [2.69, 2.72]}}, "dipole_of_the_free_adsorbate_debye": 0.0, "shift_of_the_vacuum_level_on_adsorption_eV": 0.61, "vibrations": {"about": "Harmonic and unscaled. The slab is fixed but for atoms bonded to the adsorbate (unless 6.5 or more times as heavy as their partner), so some modes are partly the slab's. The zero-point change is with all of it fixed. The adsorbed list has only modes with over 12% of their kinetic energy on the adsorbate. Modes against the surface are rough, and those under 100 cm⁻¹ aren't listed.", "free_per_cm": [956, 953, 471, 455, 254, 254], "adsorbed_per_cm": [1189, 758, 563, 533, 470, 346, 288, 238, 223, 213, 204, 199, 184, 169, 147, 145, 131], "change_of_zero_point_energy_on_adsorption_eV": 0.03}, "other_relaxed_structures": [{"binding": "Its B is bonded to 1 O of the surface; 2 of its Cl are each bonded to 1 Hf of the surface.", "closest_bonds": ["adsorbate B (which had bonds to 3 Cl) to surface O (which had bonds to 2 Hf), 1.38 Å", "adsorbate Cl (which had bonds to 1 B) to surface Hf (which had bonds to 6 O), 2.65 Å"], "energy_from_the_same_zero_eV": -2.84}, {"binding": "Its B is bonded to 1 O of the surface; 3 of its Cl are each bonded to 1 Hf of the surface.", "closest_bonds": ["adsorbate B (which had bonds to 3 Cl) to surface O (which had bonds to 3 Hf), 1.41 Å", "adsorbate Cl (which had bonds to 1 B) to surface Hf (which had bonds to 6 O), 2.69 Å"], "energy_from_the_same_zero_eV": -2.66}, {"binding": "It is split into BCl2 (bonded to the surface's Hf and O) and Cl (bonded to the surface's Hf). Within the adsorbate 1 B–Cl bond opened.", "energy_from_the_same_zero_eV": -2.83}], "structure": {"about": "In Å, from the slab's nearest atom, with z along the outward normal.", "cell_ang": [[11.87, 0.0, 0.0], [-4.945, 11.033, 0.0], [0.0, 0.0, 30.0]], "adsorbate": ["B 0.15 0.49 1.27", "Cl 1.28 2.17 1.22", "Cl 0.84 -0.56 2.55", "Cl -1.63 1.13 1.74"], "nearest_atoms_of_the_slab": ["O 0.00 0.00 0.00", "Hf -1.79 0.86 -0.92", "Hf 1.50 2.98 -1.35", "O 3.51 2.60 -0.70", "O -0.50 2.42 -1.21", "O -2.87 2.74 -0.52", "Hf 1.01 -0.96 -1.58", "O -2.88 -1.08 -0.57", "O 1.92 1.00 -1.95", "O 2.78 -1.00 -0.50", "O 0.37 4.76 -1.07", "O -0.24 -2.53 -1.08", "O -0.78 -0.08 -2.44"]}}, "orbital_levels_from_the_vacuum_eV": {"about": "A thin slab's edges differ from a thick crystal's, and may be those of either face. An empty level within 1.2 eV of the vacuum is left out.", "r²SCAN+rVV10": {"clean_slab_over_the_whole_zone": {"highest_filled": -6.84, "lowest_empty": -2.36}, "free_adsorbate": {"highest_filled": -8.0, "lowest_empty": -2.4}, "clean_slab_on_the_mesh": {"highest_filled": -6.86, "lowest_empty": -2.3}, "with_the_adsorbate_on_the_mesh": {"highest_filled": -7.48, "lowest_empty": -2.92, "shares_of_those_on_the_adsorbate": [0.0, 0.0]}}, "HSE06": {"clean_slab_over_the_whole_zone": {"highest_filled": -7.52, "lowest_empty": -1.91}, "free_adsorbate": {"highest_filled": -8.71, "lowest_empty": -2.19}, "with_the_adsorbate_on_the_mesh": {"highest_filled": -8.18, "lowest_empty": -2.49, "shares_of_those_on_the_adsorbate": [0.0, 0.0]}}}, "runs_below": "They are those on the slab with its adsorbate, and any that ran out of memory. The references' had like inputs, and are left out with their warnings. The first steps were stopped after six on purpose, which the DFT code can call a failure.", "run_times": ["relaxations with a learned potential, and not DFT (112 atoms): 21 s on one shared H100.", "search for poses with the learned potential PET-MAD-S 1.6.0 and D3 (112 atoms): 1,100 s on 16 vCPUs (AMD EPYC).", "r²SCAN+rVV10 first steps from several poses in the DFT code, 3 runs (112 atoms): 142 to 588 s each on 8 vCPUs (AMD EPYC, Intel Xeon).", "r²SCAN+rVV10 relaxation (112 atoms): 181 s on 8 vCPUs (AMD EPYC).", "r²SCAN+rVV10 forces at displaced structures, for vibrations, in the DFT code (112 atoms): 1,926 s on 8 vCPUs (AMD EPYC).", "r²SCAN+rVV10 single point (112 atoms): 408 s on 8 vCPUs (AMD EPYC).", "run in the DFT code that needed more memory, 3 runs: 230 to 290 s each on 8 vCPUs (AMD EPYC).", "r²SCAN+rVV10 single point, 3 runs (112 atoms): 163 to 197 s each on 16 vCPUs (AMD EPYC).", "rev-vdW-DF2 and RPBE single points (112 atoms): 95 s on 8 vCPUs (AMD EPYC).", "HSE06 single point (112 atoms): 17 s on one H200.", "ωB97M-V single point (112 atoms): 44 s on one H200."]}